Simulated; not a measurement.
{"formula": "CaGd2O4", "space_group": "Cmcm", "property": "lattice thermal conductivity", "of": {"temperature_K": 300}, "method": {"name": "harmonic phonons by finite displacements in r²SCAN", "program": "Our DFT code for the forces and phonopy 4.13 for the interpolation, with our own scripts for the force constants and sums", "known_error": "In our tests of r²SCAN, 11 of 136 crystals with a measured structure had an imaginary mode, and in 7 crystals whose lowest mode was at 20i to 73i cm⁻¹, VASP's lay within 9 cm⁻¹ of it."}, "notes": ["Wavevectors q are in the reciprocal axes of the conventional cell.", "The remaining notes are on the crystal's structure and ground state.", "The gap in r²SCAN is typically 20 to 30% too narrow, by our tests.", "r²SCAN can choose the wrong magnetic order, or give one to a crystal that really has none."], "caution": "The crystal's structure or ground state is in some doubt; see the notes after the results.", "structure": {"cell": {"a": 3.344, "b": 11.167, "c": 11.009}, "sites": [["Ca", "4c", 0, 0.1125, 0.25], ["Gd", "8f", 0, 0.368, 0.0753], ["O", "4a", 0, 0, 0], ["O", "4c", 0, 0.4711, 0.25], ["O", "8f", 0, 0.268, 0.6144]], "relaxed_in": "r²SCAN", "starting_structure": "a calculated one from the Materials Project"}, "values": {"conductivity_W_per_m_K": null}, "ground_state": {"method": "r²SCAN", "program": "our DFT code", "energy_above_hull_meV_per_atom": 92, "magnetic_order": "antiferromagnetic"}, "notes_on_the_results": {"notes": ["No conductivity was calculated, since the Boltzmann equation needs every phonon to be real.", "There are imaginary modes at 1 of the 7 wavevectors that were calculated. The lowest calculated mode is 16i cm⁻¹ at q = (1/2, 0, 0). It has 62% of its kinetic energy on Ca, 21% on Gd and 17% on O, and moves the atoms mostly along c. Ca moves furthest. So the crystal would probably distort at 0 K, unless zero-point motion prevents it. Heat can make such a structure stable, which harmonic phonons can't show. The interpolation between the waves goes down to 30i cm⁻¹, which may be its own error.", "The remaining notes are on the crystal's structure and ground state.", "Another structure of this formula, one from the Materials Project in space group Pnma, lies 17 meV per atom below the crystal.", "In rougher runs, whose k-points may differ, another magnetic order lies only 1.5 meV per Gd above the one that is given, and has a gap in r²SCAN that is about 0.3 eV narrower."]}, "run_times": {"this_property": ["Our DFT code, r²SCAN single point (14 atoms, 96 k-points, spin-polarised): 35 s on 4 vCPUs (AMD EPYC).", "Our DFT code, r²SCAN single point, 69 runs (spin-polarised): from 16 s (14 atoms, 96 k-points) to 1.7 min (56 atoms, 24 k-points) on 16 vCPUs, summing to 49 min.", "Our DFT code, PBEsol single point, 2 runs (14 atoms, spin-polarised): 12 s (48 k-points) and 24 s (192 k-points) on 4 vCPUs (AMD EPYC).", "Our DFT code, PBEsol relaxation (14 atoms, 48 k-points, spin-polarised, 7 steps): 33 s on 4 vCPUs (AMD EPYC).", "Our DFT code, PBEsol single point with band energies (14 atoms, 192 k-points, bands at 85 k-points, spin-polarised): 28 s on 16 vCPUs (AMD EPYC).", "Our DFT code, PBEsol single point with band energies (14 atoms, 192 k-points, bands at 11 k-points, spin-polarised): 29 s on 4 vCPUs (AMD EPYC).", "Our DFT code, PBEsol DFPT permittivity and Born charges with their ground state (14 atoms, 80 k-points, further k-points of its own for the field's response, spin-polarised): 25 s on 16 vCPUs (AMD EPYC).", "phonopy, phonon spectrum and thermal properties from given force constants (14 atoms): 4 s on 4 vCPUs (AMD EPYC).", "phonopy, phonon density of states from given force constants (14 atoms): 2 s on 4 vCPUs (AMD EPYC).", "Together these used 13 vCPU-hours."]}}